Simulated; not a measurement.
{"material": "amorphous Ti₀.₉Sn₀.₁O₁.₇₁N₀.₁₉ on GaN", "family": "amorphous insulators on GaN and silicon carbide", "design": {"channel": "GaN", "host": "Ti", "guest": "Sn", "share": 0.1, "nitrogen": 0.1}, "what": "one cell of amorphous Ti₀.₉Sn₀.₁O₁.₇₁N₀.₁₉", "formula": "Sn4Ti33N8O62", "method": "Quenched from the melt with the learned potential PET-MAD, which also gave the vibrations, and relaxed with its cell in r²SCAN (our DFT code). The gap with vibrations is from one snapshot, so its difference from the gap at rest is noisy. A gap is at Γ. It passes over one filled level for every 20 anions, and up to as many empty ones that are spread over fewer than ten atoms. The optical permittivity is from r²SCAN in VASP.", "check_against_measurements": {"summary": "Barriers for holes were compared with 18 photoemission values from three groups, mostly of simple oxides on GaN. A change of insulator within one group's values was 0.63 eV off, against 1.03 eV for predicting no change, but among the metal oxides alone it was hardly better than predicting no change. Barriers for electrons failed the same check (1.6 eV off, no better than no change), and oxynitrides, the interface's own dipole and the other properties are unchecked.", "properties": {"barrier for holes": {"bar": "missed, with an error in a change of 0.63 eV, where 0.5 was allowed and predicting no change gives 1.03", "least_change_taken_as_resolved": "0.65 eV"}}, "failed": {"barrier for electrons": "an error in a change of 1.63 eV, against a bar of 0.50 and 1.60 for predicting no change"}}, "known_limit": "Against 12 measured cases on GaN and SiC, ten of this method's conduction edges were within about 0.8 eV, as often high as low. MgO's was about 3 eV too low, and that of an oxide of Al and Ti 1.5 eV too high. So a change in the barrier for electrons between insulators was no better than predicting none.", "caveats": ["By our own rule, a cell is partly crystallised if its cations' strongest Bragg peak is over half a perfect crystal's. Glassy ones have 0.15 to 0.4 of it, and some lie between.", "The hybrid's gaps of these glasses can miss those of real films by about 2 eV either way. Silica's is 9.9 eV against a measured 8.9 (Afanas'ev and Stesmans, 2000), and MgO's barriers on GaN are 2.3 eV for holes and 0.1 for electrons, against a measured 1.2 and 2.8 (Supardan and colleagues, 2019)."], "quench_ps": 14.4, "partly_crystallised": false, "gap_ev": {"r2scan": 2.61, "hse06": 3.559, "dielectric_dependent_pbe0": 3.692, "dielectric_dependent_pbe0_with_vibrations": 3.53}, "cations": {"Sn": {"anions_around": 4.25, "median_bond_angstrom": 2.104}, "Ti": {"anions_around": 5.606, "median_bond_angstrom": 1.947}}, "largest_force_left_ev_angstrom": 0.043, "structure_from_learned_potential": {"lattice_angstrom": [[10.977, 0.0, 0.0], [0.0, 10.977, 0.0], [0.0, 0.0, 10.977]], "sites_fractional": [["Ti", 0.3597, 0.0994, 0.8308], ["O", 0.6694, 0.335, 0.4292], ["O", 0.8939, 0.9937, 0.6437], ["Ti", 0.1112, 0.0441, 0.3981], ["O", 0.206, 0.7723, 0.8894], ["O", 0.366, 0.6035, 0.7985], ["O", 0.9896, 0.753, 0.202], ["Ti", 0.1739, 0.1371, 0.1521], ["O", 0.348, 0.8188, 0.6781], ["O", 0.7782, 0.7392, 0.0811], ["O", 0.167, 0.1719, 0.3135], ["O", 0.2409, 0.3171, 0.1402], ["O", 0.0268, 0.502, 0.2277], ["O", 0.5977, 0.7548, 0.7158], ["Ti", 0.4298, 0.2614, 0.1626], ["Sn", 0.5655, 0.1192, 0.5384], ["Ti", 0.1925, 0.4828, 0.1707], ["O", 0.3795, 0.0481, 0.6666], ["Ti", 0.2775, 0.5678, 0.4373], ["Ti", 0.5891, 0.4677, 0.0771], ["O", 0.9037, 0.3076, 0.9832], ["Ti", 0.8183, 0.2234, 0.3518], ["Ti", 0.1108, 0.6511, 0.9619], ["O", 0.546, 0.4606, 0.7314], ["O", 0.7762, 0.5993, 0.8471], ["O", 0.1834, 0.4825, 0.9908], ["O", 0.7311, 0.1674, 0.8946], ["Ti", 0.8328, 0.45, 0.9683], ["N", 0.3343, 0.5231, 0.2688], ["O", 0.8098, 0.2167, 0.198], ["O", 0.1497, 0.9504, 0.2558], ["N", 0.9298, 0.3756, 0.6795], ["Ti", 0.5165, 0.3949, 0.3828], ["Ti", 0.5972, 0.0709, 0.9618], ["O", 0.1465, 0.4465, 0.4272], ["Ti", 0.2452, 0.6981, 0.7352], ["O", 0.1533, 0.6799, 0.3784], ["N", 0.7287, 0.5581, 0.5869], ["O", 0.6955, 0.265, 0.6524], ["Ti", 0.2881, 0.3543, 0.9413], ["Sn", 0.7023, 0.6784, 0.4324], ["O", 0.4239, 0.2668, 0.3297], ["Sn", 0.0078, 0.1298, 0.7228], ["Ti", 0.8434, 0.7561, 0.9135], ["Ti", 0.872, 0.1398, 0.0301], ["Ti", 0.8449, 0.9674, 0.4292], ["O", 0.1829, 0.0124, 0.7887], ["Ti", 0.4196, 0.8684, 0.4065], ["N", 0.7856, 0.8237, 0.5227], ["O", 0.2506, 0.5785, 0.6087], ["Ti", 0.3778, 0.4772, 0.6858], ["Ti", 0.6452, 0.597, 0.7313], ["Ti", 0.0003, 0.5028, 0.4009], ["O", 0.3967, 0.6963, 0.4278], ["Ti", 0.8887, 0.6285, 0.1725], ["O", 0.2102, 0.97, 0.0428], ["O", 0.1289, 0.0768, 0.5683], ["O", 0.6388, 0.0026, 0.6886], ["O", 0.9724, 0.0455, 0.907], ["O", 0.2714, 0.9372, 0.4567], ["O", 0.0828, 0.5962, 0.7927], ["O", 0.1815, 0.66, 0.1186], ["O", 0.5668, 0.374, 0.2072], ["O", 0.2992, 0.3639, 0.7714], ["N", 0.4618, 0.9722, 0.8726], ["O", 0.4124, 0.4485, 0.5109], ["O", 0.9802, 0.6136, 0.5463], ["O", 0.9486, 0.5827, 0.0032], ["O", 0.7253, 0.0961, 0.43], ["Ti", 0.237, 0.9568, 0.6231], ["O", 0.5373, 0.9122, 0.0739], ["O", 0.0073, 0.8928, 0.44], ["Ti", 0.4963, 0.9021, 0.7174], ["O", 0.7508, 0.8771, 0.8691], ["O", 0.5161, 0.9124, 0.5261], ["O", 0.126, 0.8167, 0.6438], ["O", 0.2501, 0.1961, 0.9406], ["O", 0.8433, 0.609, 0.3345], ["O", 0.0005, 0.8019, 0.959], ["O", 0.3457, 0.1094, 0.15], ["O", 0.5771, 0.5593, 0.3534], ["O", 0.5488, 0.1653, 0.0836], ["O", 0.7633, 0.497, 0.1141], ["O", 0.0147, 0.1296, 0.1157], ["O", 0.8954, 0.3709, 0.4346], ["Ti", 0.6359, 0.2824, 0.8125], ["Ti", 0.1471, 0.7803, 0.2469], ["O", 0.5242, 0.6157, 0.1034], ["N", 0.4992, 0.1999, 0.843], ["O", 0.3442, 0.7953, 0.2242], ["N", 0.8638, 0.4081, 0.7595], ["Ti", 0.9797, 0.7851, 0.5675], ["O", 0.666, 0.4063, 0.9328], ["Ti", 0.3924, 0.9454, 0.1509], ["Ti", 0.9323, 0.5875, 0.7167], ["Ti", 0.1097, 0.9364, 0.9237], ["Sn", 0.6887, 0.8761, 0.1664], ["N", 0.8958, 0.7532, 0.7265], ["O", 0.9482, 0.114, 0.3924], ["O", 0.4657, 0.9825, 0.2922], ["O", 0.8155, 0.9122, 0.2843], ["Ti", 0.7674, 0.3886, 0.5641], ["O", 0.5994, 0.7779, 0.3028], ["O", 0.4334, 0.3836, 0.023], ["Ti", 0.7715, 0.8922, 0.6912], ["Ti", 0.4556, 0.6469, 0.256], ["O", 0.7487, 0.0201, 0.0619]]}, "structure_after_r2scan": {"lattice_angstrom": [[10.862, 0.178, -0.108], [0.178, 10.901, -0.058], [-0.108, -0.058, 11.279]], "sites_fractional": [["Ti", 0.3729, 0.1321, 0.8188], ["O", 0.6607, 0.3289, 0.4143], ["O", 0.8919, 0.9928, 0.6673], ["Ti", 0.1054, 0.0419, 0.4271], ["O", 0.2141, 0.7568, 0.8906], ["O", 0.326, 0.547, 0.8106], ["O", 0.9962, 0.7593, 0.1873], ["Ti", 0.1715, 0.1603, 0.2083], ["O", 0.35, 0.8101, 0.7008], ["O", 0.7797, 0.7414, 0.0723], ["O", 0.1681, 0.1803, 0.3666], ["O", 0.2292, 0.3195, 0.1653], ["O", 0.028, 0.5073, 0.2266], ["O", 0.6014, 0.7668, 0.7105], ["Ti", 0.4207, 0.2623, 0.1386], ["Sn", 0.551, 0.1122, 0.5243], ["Ti", 0.1948, 0.4868, 0.1729], ["O", 0.3703, 0.0468, 0.6695], ["Ti", 0.2763, 0.585, 0.4273], ["Ti", 0.5942, 0.4687, 0.0701], ["O", 0.9074, 0.3012, 0.9994], ["Ti", 0.8075, 0.2185, 0.3515], ["Ti", 0.1175, 0.6387, 0.9607], ["O", 0.5374, 0.4938, 0.7226], ["O", 0.7788, 0.5944, 0.8384], ["O", 0.1811, 0.471, 0.9926], ["O", 0.7515, 0.153, 0.9001], ["Ti", 0.8407, 0.4457, 0.9654], ["N", 0.3455, 0.5203, 0.2731], ["O", 0.8027, 0.2114, 0.2012], ["O", 0.1496, 0.9657, 0.2763], ["N", 0.9004, 0.405, 0.671], ["Ti", 0.5001, 0.3966, 0.359], ["Ti", 0.6052, 0.0666, 0.9565], ["O", 0.1466, 0.4624, 0.4246], ["Ti", 0.2444, 0.6869, 0.7382], ["O", 0.1673, 0.6971, 0.3577], ["N", 0.7192, 0.5606, 0.5703], ["O", 0.6967, 0.2865, 0.6502], ["Ti", 0.3043, 0.3891, 0.9028], ["Sn", 0.7029, 0.6832, 0.4239], ["O", 0.4239, 0.2617, 0.3031], ["Sn", 0.0054, 0.1208, 0.7576], ["Ti", 0.8411, 0.7569, 0.9043], ["Ti", 0.8812, 0.1371, 0.0497], ["Ti", 0.8405, 0.9608, 0.4236], ["O", 0.179, 0.0033, 0.8081], ["Ti", 0.4028, 0.8724, 0.4083], ["N", 0.7821, 0.8275, 0.5209], ["O", 0.269, 0.585, 0.5993], ["Ti", 0.3819, 0.4597, 0.6625], ["Ti", 0.6502, 0.6098, 0.7173], ["Ti", 0.9923, 0.5034, 0.3974], ["O", 0.4069, 0.6988, 0.4266], ["Ti", 0.895, 0.6325, 0.1655], ["O", 0.2108, 0.9098, 0.0724], ["O", 0.1165, 0.0699, 0.5942], ["O", 0.6314, 0.0105, 0.6817], ["O", 0.9851, 0.0377, 0.9428], ["O", 0.2593, 0.9309, 0.4802], ["O", 0.0882, 0.588, 0.7899], ["O", 0.1901, 0.6552, 0.1115], ["O", 0.5644, 0.3724, 0.1899], ["O", 0.33, 0.3252, 0.7344], ["N", 0.4658, 0.9866, 0.8691], ["O", 0.4202, 0.4354, 0.499], ["O", 0.9784, 0.6133, 0.543], ["O", 0.9531, 0.5797, 0.002], ["O", 0.7146, 0.0894, 0.4215], ["Ti", 0.2253, 0.9461, 0.6443], ["O", 0.5317, 0.9152, 0.0785], ["O", 0.0037, 0.8931, 0.4566], ["Ti", 0.4904, 0.9142, 0.7202], ["O", 0.7464, 0.8853, 0.8671], ["O", 0.5078, 0.9158, 0.5207], ["O", 0.1248, 0.8033, 0.6548], ["O", 0.2762, 0.2275, 0.9261], ["O", 0.848, 0.6187, 0.3261], ["O", 0.0027, 0.7931, 0.9464], ["O", 0.3203, 0.1092, 0.1351], ["O", 0.5839, 0.5586, 0.343], ["O", 0.5369, 0.1611, 0.0721], ["O", 0.7666, 0.5005, 0.1052], ["O", 0.0232, 0.1411, 0.1441], ["O", 0.8905, 0.3705, 0.4285], ["Ti", 0.6676, 0.2709, 0.8138], ["Ti", 0.1539, 0.8003, 0.2263], ["O", 0.5224, 0.6167, 0.1019], ["N", 0.5247, 0.2043, 0.8405], ["O", 0.3489, 0.7959, 0.2287], ["N", 0.8895, 0.4043, 0.7764], ["Ti", 0.9684, 0.7798, 0.5758], ["O", 0.6712, 0.402, 0.9267], ["Ti", 0.3848, 0.9486, 0.1534], ["Ti", 0.9379, 0.5782, 0.7223], ["Ti", 0.1198, 0.9197, 0.9397], ["Sn", 0.6899, 0.875, 0.1628], ["N", 0.8869, 0.751, 0.7262], ["O", 0.9401, 0.1118, 0.4009], ["O", 0.4412, 0.9917, 0.2993], ["O", 0.8198, 0.9017, 0.2816], ["Ti", 0.7519, 0.3912, 0.5413], ["O", 0.6024, 0.7809, 0.2947], ["O", 0.4284, 0.3954, 0.0146], ["Ti", 0.766, 0.8961, 0.6929], ["Ti", 0.4631, 0.6495, 0.252], ["O", 0.7498, 0.0181, 0.0689]]}, "run_times": ["r²SCAN and HSE06 on the channel's crystal in our DFT code (4 atoms): 11 s on 16 vCPUs (Intel Xeon).", "melt, quench and vibrations of the glass with PET-MAD, 6 runs (107 atoms): 1,695 to 3,002 s each on 4 vCPUs (AMD EPYC).", "r²SCAN relaxation of the glass in our DFT code, 6 runs (107 atoms): 358 to 1,811 s each on 16 vCPUs (Intel Xeon).", "levels of the glass in our DFT code, once with HSE06 and twice with dielectric-dependent PBE0, 6 runs (107 atoms): 450 to 1,489 s each on 16 vCPUs (Intel Xeon).", "melt and quench of the insulator on the channel with PET-MAD, 10 runs (290 atoms): 1,040 to 1,725 s each on 16 vCPUs (AMD EPYC).", "r²SCAN relaxation of the stack in our DFT code, 10 runs (380 atoms): 795 to 1,694 s each on 16 vCPUs (Intel Xeon)."]}